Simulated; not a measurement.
{"formula": "MgCoMn3O8", "space_group": "C2/m", "property": "lattice thermal conductivity", "of": {"temperature_K": 300}, "method": {"name": "harmonic phonons by finite displacements in r²SCAN+U", "program": "Our DFT code for the forces and phonopy 4.13 for the interpolation, with our own scripts for the force constants and sums", "known_error": "In our tests of r²SCAN, 11 of 136 crystals with a measured structure had an imaginary mode, and in 7 crystals whose lowest mode was at 20i to 73i cm⁻¹, VASP's lay within 9 cm⁻¹ of it."}, "notes": ["Wavevectors q are in the reciprocal axes of the conventional cell.", "The remaining notes are on the crystal's structure and ground state.", "In our tests on oxides, the gap in r²SCAN with a U missed measured ones by 0.5 eV on average, and was about as often too wide as too narrow.", "r²SCAN+U can choose the wrong magnetic order, or give one to a crystal that really has none."], "caution": "Some of these results are doubtful; see the notes after them.", "values": {"conductivity_W_per_m_K": null}, "structure": {"cell": {"a": 10.136, "b": 5.748, "c": 5.691, "beta": 122.15}, "sites": [["Mg", "2a", 0, 0, 0], ["Co", "2b", 0, 0.5, 0], ["Mn", "2d", 0, 0.5, 0.5], ["Mn", "4e", 0.25, 0.25, 0], ["O", "4i", 0.2351, 0, 0.2021], ["O", "4i", 0.2796, 0, 0.807], ["O", "8j", 0.0293, 0.2644, 0.772]], "relaxed_in": "r²SCAN+U (U = 2.3 eV on Co and 1.7 eV on Mn)", "starting_structure": "a calculated one from the Materials Project"}, "ground_state": {"method": "r²SCAN+U", "program": "our DFT code", "energy_above_hull_meV_per_atom": 126, "magnetic_order": "ferrimagnetic"}, "notes_on_the_results": {"notes": ["No conductivity was calculated, since the Boltzmann equation needs every phonon to be real.", "There are imaginary modes at 4 of the 6 wavevectors that were calculated. The lowest calculated mode is 155i cm⁻¹ at the zone-boundary point q = (1, 0, 0). It has 78% of its kinetic energy on O and 22% on Mn. O moves furthest. So the crystal would distort at 0 K, unless zero-point motion prevents it. Heat can make such a structure stable, which harmonic phonons can't show.", "The remaining notes are on the crystal's structure and ground state.", "Another structure of this formula, one from the Materials Project in space group R-3m, lies 69 meV per atom below the crystal."]}, "run_times": {"this_property": ["Our DFT code, r²SCAN+U single point, 114 runs (spin-polarised): from 33 s (13 atoms, 384 k-points) to 3.6 min (26 atoms, 192 k-points) on 16 vCPUs, summing to 3.0 h.", "Our DFT code, PBEsol+U single point, 11 runs (13 atoms, spin-polarised): from 8 s (48 k-points, light settings) to 16 s (4×4×4 k-mesh) on 4 vCPUs (Intel Xeon), summing to 2.4 min.", "Our DFT code, PBEsol+U single point, 2 runs (13 atoms, spin-polarised): 11 s (384 k-points) and 12 s (294 k-points) on 16 vCPUs (AMD EPYC).", "Our DFT code, PBEsol+U search for the lowest filling of the orbitals, 2 runs (13 atoms, spin-polarised, light settings): 12 s (24 k-points) and 1.8 min (16 k-points) on 4 vCPUs (Intel Xeon).", "Our DFT code, PBEsol+U relaxation (13 atoms, 5×5×5 k-mesh, spin-polarised, 7 steps): 17 s on 16 vCPUs (AMD EPYC).", "Our DFT code, PBEsol+U single point with band energies, 2 runs (13 atoms, 294 k-points, spin-polarised): 11 s (bands at 5 k-points) and 22 s (bands at 245 k-points) on 16 vCPUs (AMD EPYC).", "Our DFT code, PBEsol+U DFPT permittivity and Born charges with their ground state (13 atoms, 294 k-points, further k-points of its own for the field's response, spin-polarised): 3.2 min on 16 vCPUs (Intel Xeon).", "phonopy, phonon spectrum and thermal properties from given force constants (13 atoms): 7 s on 4 vCPUs (AMD EPYC).", "phonopy, phonon density of states from given force constants (13 atoms): 3 s on 4 vCPUs (AMD EPYC).", "Together these used 49 vCPU-hours."]}}